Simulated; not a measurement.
{"title": "Electromigration barriers: the Al adatom on Al3Ta(112)", "crystal": {"formula": "Al3Ta", "structure": "D022", "space group": "I4/mmm (139)", "r²SCAN conventional cell's edges in Å, and its angles": [3.835, 3.835, 8.504, 90.0, 90.0, 90.0]}, "face": "An ideal cut, bare and relaxed, with no search for a reconstruction or segregation. It has Al and Ta outermost. Of the 5 densest lattice planes that were compared, this has the lowest r²SCAN surface energy, as the mean of a cut's two sides.", "method": "Plane-wave PAW DFT, in a periodic slab of 80 atoms, 9.4 Å thick, with its lowest layers held, about 15 Å of vacuum and a dipole correction, at the perfect crystal's lattice at 0 K, with no spin–orbit coupling or zero-point energy. The learned potential PET-MAD proposed the starting structures, and gives none of the values. Structures and vibrations are r²SCAN's, without spin, with 0.25 eV of Gaussian smearing and k-points about 0.19 Å⁻¹ apart. Energies are single points on an interpolated mesh that is twice as fine, extrapolated from 0.15 eV of smearing to none, each with a search for lower electronic and magnetic states at 0.29 Å⁻¹. PBEsol and RPBE take those structures, scaled to their own volumes of the crystal. The smooth cutoff's middle is 360 eV in r²SCAN and 360 eV in the others. The vibrations of form 2 were run separately, in 3 minutes on an H100, and aren't among its listed runs.", "lab_check": "This method missed its lab check. The main method differed from 11 measured barriers of a metal's own adatom, on faces of Al, Cu, Ir, Rh and W, by 22% on average (9 too high), and gave no value for 1 more. Our limit for passing is 20%. Vacancies, formation energies and compounds' faces are unchecked.", "our_tests": "In r²SCAN, on pure metals, larger slabs moved 47 defects' easiest barriers on average by 5% of their mean size (0.29 eV at most, and 8 by over 10%), their formation energies by 10% (0.22 eV, and 22), and 39 activation energies by 4% (0.28 eV, and 7). Denser k-points moved barriers and activation energies by under 1% on average, and δD's prefactor by up to twofold. Compounds' faces weren't tested so. A search can miss a lower form or route. ", "about": "As this defect travels it carries 1 Al atom with it. A migration barrier is the highest saddle of the lowest route found on which the defect advances without end, over the lowest form that has the same atoms, which needn't lie on that route. How much it carries depends on its number too, so the activation energy adds its formation energy, with atoms taken from or given to the bulk. That is an effective energy at 300 °C, with the chemical potentials that the bulk's single defects set at the exact composition. δD is its number per area in equilibrium, with its vibrations' entropy, times its diffusion coefficient and an atom's volume, on a terrace with no steps or thermal expansion. Neither δD nor the activation energy is given where it forms for under 0.15 eV in this slab, since a face with so cheap a defect wouldn't stay as it was cut. Rates are from classical harmonic transition-state theory, with the forms in equilibrium with each other, and are poor for barriers under about 0.15 eV. All methods use r²SCAN's vibrations of all the free atoms, in which any mode under 0.6 THz counts as that, but for a saddle's unstable one. Diffusion is that of a walk on the listed hops. A hop with no prefactor of its own takes that of r²SCAN's limiting one, and a form with no vibrations of its own takes the entropy of r²SCAN's lowest. The walk's count of parallel paths can be threefold off. The temperatures stand for a working chip, an accelerated test and the hottest step in making its wiring, at zero pressure. The current's force isn't calculated here. Lengths are in Å, volumes in Å³, charges in e and moments in μB. Bader charges are rough, and are left out where the program found their basins unstable.", "search": {"about": "The potential tried the extra atom's hops, alone and in exchange with a neighbour. The defect could have at most two further misplaced atoms or empty sites, within about 5 Å, and no deeper than 1.6 Å. It sought no saddle over 7 eV. r²SCAN screened the likely hops by single points, and refined the lowest routes by climbing-image elastic bands.", "on the potential": {"forms": 6, "elastic bands": 28}, "in r²SCAN": {"single points": 9, "relaxations": 3, "elastic bands": 4}}, "supercell": [[10.0868, 5.4239, 0.0], [0.0, 10.8478, 0.0], [0.0, 0.0, 24.0]], "top layers of the clean face, in r²SCAN": {"Al": {"mean Bader charge": 0.23}, "Ta": {"mean Bader charge": -1.21}}, "forms, with energies over each method's lowest": [{"form": 1, "energy, eV": {"r²SCAN": 0.0, "PBEsol": 0.0, "RPBE": 0.0}, "in r²SCAN": {"parts": [{"part": "Al adatom", "height over the top": 1.83, "straight beneath": "Al, 4.4 down", "neighbours": {"Ta": "1 at 2.61", "Al": "2 at 2.70"}, "Bader charge": 0.3, "moment": -0.42}], "structure": {"elements, in order": "Al24Ta8Al37Ta12", "positions": [[4.2537, 2.7119, 6.5], [1.732, 1.356, 6.5], [1.732, 4.0679, 6.5], [0.6686, 10.8478, 8.7865], [3.1903, 4.0679, 8.7865], [3.1903, 12.2037, 8.7865], [4.2537, 8.1358, 6.5], [1.732, 6.7799, 6.5], [1.732, 9.4918, 6.5], [0.6686, 5.4239, 8.7865], [3.1903, 9.4918, 8.7865], [3.1903, 6.7799, 8.7865], [9.2971, 8.1358, 6.5], [6.7754, 6.7799, 6.5], [6.7754, 9.4918, 6.5], [5.712, 5.4239, 8.7865], [8.2337, 9.4918, 8.7865], [8.2337, 6.7799, 8.7865], [9.2971, 13.5597, 6.5], [6.7754, 12.2037, 6.5], [6.7754, 4.0679, 6.5], [5.712, 10.8478, 8.7865], [8.2337, 14.9156, 8.7865], [8.2337, 12.2037, 8.7865], [4.2537, 10.8478, 6.5], [0.6686, 2.7119, 8.7865], [4.2537, 5.4239, 6.5], [0.6686, 8.1358, 8.7865], [9.2971, 5.4239, 6.5], [5.712, 8.1358, 8.7865], [9.2971, 10.8478, 6.5], [5.712, 13.5597, 8.7865], [2.0969, 2.7103, 11.0958], [4.623, 12.2008, 11.0908], [4.6251, 4.0713, 11.0846], [3.5034, 10.8477, 13.3786], [0.996, 4.0683, 13.373], [1.0113, 1.3606, 13.4003], [10.0211, 8.1253, 15.9198], [2.5002, 12.1496, 15.6944], [2.4425, 4.0913, 15.6112], [2.097, 8.1374, 11.0959], [4.6251, 6.7764, 11.0846], [4.623, 9.4946, 11.0908], [3.5209, 5.4239, 13.3485], [1.0113, 9.4871, 13.4003], [0.9961, 6.7795, 13.3732], [10.0212, 13.57, 15.9202], [2.4425, 6.7562, 15.6116], [2.5002, 9.5458, 15.6942], [7.1386, 8.1372, 11.0949], [9.6683, 6.7755, 11.091], [9.6629, 9.4945, 11.0826], [8.544, 5.4238, 13.3768], [6.057, 9.493, 13.4028], [6.0704, 6.7912, 13.3839], [5.0414, 8.1413, 15.8878], [7.5508, 6.7264, 15.711], [7.5532, 9.5398, 15.7033], [7.1386, 13.5582, 11.095], [9.663, 12.2011, 11.0827], [9.6684, 14.9199, 11.091], [8.5485, 10.8477, 13.3876], [6.0705, 4.0566, 13.3839], [6.057, 12.2026, 13.4027], [5.0414, 2.7065, 15.8876], [7.5533, 12.1558, 15.7034], [7.5509, 4.1213, 15.711], [3.457, 5.4231, 17.7338], [2.103, 10.8477, 11.0757], [3.542, 2.7218, 13.4005], [10.0166, 5.4239, 15.571], [2.1001, 5.4238, 11.0716], [3.542, 8.1259, 13.4007], [10.0279, 10.8477, 15.5859], [7.1441, 5.4238, 11.0747], [8.5816, 8.1334, 13.3897], [4.9322, 5.4239, 15.5778], [7.1442, 10.8477, 11.0788], [8.5817, 13.5621, 13.3899], [4.9768, 10.8478, 15.5771]]}}}, {"form": 2, "energy, eV": {"r²SCAN": 0.08, "PBEsol": 0.04, "RPBE": 0.05}, "in r²SCAN": {"parts": [{"part": "Al adatom", "height over the top": 1.77, "straight beneath": "no atom", "neighbours": {"Al": "2 at 2.64", "Ta": "1 at 2.67"}}], "its vibrations' entropy over form 1's, in k": 0.0, "its share of these defects at 300 °C": 0.17}}, {"form": 3, "energy, eV": {"r²SCAN": 0.24, "PBEsol": 0.27, "RPBE": 0.21}, "in r²SCAN": {"parts": [{"part": "Al adatom", "height over the top": 1.31, "straight beneath": "Ta, 3.7 down", "neighbours": {"Al": "1 at 2.44, 2 at 2.58"}}], "other atoms far off any site, with that distance": [["Al", 0.76]]}}], "hops, with energies likewise": [{"hop": 1, "from form": 1, "to form": 2, "moves": ["Al goes 1.82 Å"], "saddle, eV": {"r²SCAN": 0.16, "PBEsol": 0.15, "RPBE": 0.14}, "r²SCAN Vineyard prefactor from form 1, THz": 2.1}, {"hop": 2, "from form": 2, "to form": 1, "moves": ["Al goes 3.22 Å"], "saddle, eV": {"r²SCAN": 0.16, "PBEsol": 0.19, "RPBE": 0.14}, "r²SCAN Vineyard prefactor from form 1, THz": 7.0}, {"hop": 3, "from form": 3, "to form": 1, "moves": ["Al goes 2.8 Å"], "saddle, eV": {"r²SCAN": 0.44, "PBEsol": 0.36, "RPBE": 0.33}, "r²SCAN Vineyard prefactor from form 1, THz": 3.1}], "directions": {"along [11-1]": {"the hops in one period of r²SCAN's route, each in some orientation and sense": [1, 2], "limiting hop": {"r²SCAN": 1, "PBEsol": 2, "RPBE": 1}, "migration barrier, eV": {"r²SCAN": 0.16, "PBEsol": 0.19, "RPBE": 0.14, "spread": "0.05 eV, or 28% of their mean size"}, "activation energy, with its formation, eV": {"r²SCAN": 0.83, "PBEsol": 0.84, "RPBE": 0.76, "spread": "0.08 eV, or 10% of their mean size"}, "rates": {"r²SCAN unstable mode, i THz": 2.5, "r²SCAN Vineyard prefactor from form 1, in the fixed cell, THz": 2.1, "prefactor in a method with another limiting hop or lowest form, from r²SCAN's vibrations of those, as used, THz": {"PBEsol": 7.0}, "log10 of the passages over one such saddle each way, per second, over the number of defects in the lowest form": {"100 °C": {"r²SCAN": 10.1, "PBEsol": 10.3, "RPBE": 10.4, "spread": 0.3}, "300 °C": {"r²SCAN": 10.9, "PBEsol": 11.2, "RPBE": 11.1, "spread": 0.3}, "400 °C": {"r²SCAN": 11.1, "PBEsol": 11.4, "RPBE": 11.2, "spread": 0.3}}}, "log10 of the defect's own diffusion coefficient at 300 °C, in cm²/s": {"r²SCAN": -3.9, "PBEsol": -4.0, "RPBE": -3.8}, "log10 of δD, in cm³/s": {"100 °C": {"r²SCAN": -21.1, "PBEsol": -20.9, "RPBE": -20.1, "spread": 1.0}, "300 °C": {"r²SCAN": -17.1, "PBEsol": -17.0, "RPBE": -16.5, "spread": 0.6}, "400 °C": {"r²SCAN": -16.1, "PBEsol": -16.0, "RPBE": -15.5, "spread": 0.6}}, "limiting saddle, in r²SCAN": {"moving atoms": [{"element": "Al", "off the straight line": 0.09, "neighbours": {"Al": "2 at 2.53", "Ta": "1 at 3.10, 1 at 3.12"}}], "structure": {"elements, in order": "Al24Ta8Al37Ta12", "positions": [[4.2537, 2.7119, 6.5], [1.732, 1.356, 6.5], [1.732, 4.0679, 6.5], [0.6686, 10.8478, 8.7865], [3.1903, 4.0679, 8.7865], [3.1903, 12.2037, 8.7865], [4.2537, 8.1358, 6.5], [1.732, 6.7799, 6.5], [1.732, 9.4918, 6.5], [0.6686, 5.4239, 8.7865], [3.1903, 9.4918, 8.7865], [3.1903, 6.7799, 8.7865], [9.2971, 8.1358, 6.5], [6.7754, 6.7799, 6.5], [6.7754, 9.4918, 6.5], [5.712, 5.4239, 8.7865], [8.2337, 9.4918, 8.7865], [8.2337, 6.7799, 8.7865], [9.2971, 13.5597, 6.5], [6.7754, 12.2037, 6.5], [6.7754, 4.0679, 6.5], [5.712, 10.8478, 8.7865], [8.2337, 14.9156, 8.7865], [8.2337, 12.2037, 8.7865], [4.2537, 10.8478, 6.5], [0.6686, 2.7119, 8.7865], [4.2537, 5.4239, 6.5], [0.6686, 8.1358, 8.7865], [9.2971, 5.4239, 6.5], [5.712, 8.1358, 8.7865], [9.2971, 10.8478, 6.5], [5.712, 13.5597, 8.7865], [2.0957, 2.7086, 11.0851], [4.6275, 12.199, 11.0868], [4.6304, 4.0705, 11.0819], [3.5091, 10.8477, 13.3683], [0.9904, 4.0709, 13.3515], [1.0085, 1.3612, 13.3987], [10.0194, 8.1183, 15.941], [2.5017, 12.1371, 15.6853], [2.4746, 4.0335, 15.4983], [2.0957, 8.1392, 11.0851], [4.6304, 6.7773, 11.0819], [4.6275, 9.4965, 11.0868], [3.557, 5.4239, 13.329], [1.0085, 9.4866, 13.3987], [0.9904, 6.7769, 13.3515], [10.0194, 13.5772, 15.941], [2.4746, 6.8143, 15.4983], [2.5017, 9.5585, 15.6853], [7.1386, 8.137, 11.1026], [9.6646, 6.7749, 11.0928], [9.6592, 9.4957, 11.0815], [8.5379, 5.4239, 13.3841], [6.068, 9.4926, 13.4051], [6.0599, 6.7849, 13.4077], [5.0287, 8.1501, 15.8928], [7.5326, 6.7249, 15.7243], [7.5627, 9.5411, 15.7247], [7.1386, 13.5585, 11.1026], [9.6592, 12.1999, 11.0815], [9.6646, 14.9207, 11.0928], [8.5639, 10.8478, 13.4253], [6.0599, 4.0629, 13.4077], [6.068, 12.203, 13.4052], [5.0286, 2.6976, 15.8928], [7.5627, 12.1545, 15.7247], [7.5326, 4.1228, 15.7243], [2.45, 5.4239, 17.6102], [2.1001, 10.8478, 11.0737], [3.5464, 2.7116, 13.3746], [10.0119, 5.4239, 15.5717], [2.1023, 5.4239, 11.066], [3.5464, 8.1361, 13.3747], [10.1029, 10.8478, 15.6523], [7.143, 5.4239, 11.0822], [8.58, 8.1336, 13.4037], [4.8591, 5.4239, 15.6517], [7.1507, 10.8478, 11.0853], [8.58, 13.5619, 13.4037], [4.9793, 10.8477, 15.5654]]}}}, "across [11-1]": {"the hops in one period of r²SCAN's route, each in some orientation and sense": [3, 3], "limiting hop": {"r²SCAN": 3, "PBEsol": 3, "RPBE": 3}, "migration barrier, eV": {"r²SCAN": 0.44, "PBEsol": 0.36, "RPBE": 0.33, "spread": "0.11 eV, or 28% of their mean size"}, "activation energy, with its formation, eV": {"r²SCAN": 1.11, "PBEsol": 1.01, "RPBE": 0.95, "spread": "0.16 eV, or 16% of their mean size"}, "rates": {"r²SCAN unstable mode, i THz": 2.6, "r²SCAN Vineyard prefactor from form 1, in the fixed cell, THz": 3.1, "log10 of the passages over one such saddle each way, per second, over the number of defects in the lowest form": {"100 °C": {"r²SCAN": 6.6, "PBEsol": 7.6, "RPBE": 8.0, "spread": 1.4}, "300 °C": {"r²SCAN": 8.6, "PBEsol": 9.3, "RPBE": 9.6, "spread": 1.0}, "400 °C": {"r²SCAN": 9.2, "PBEsol": 9.8, "RPBE": 10.0, "spread": 0.8}}}, "log10 of the defect's own diffusion coefficient at 300 °C, in cm²/s": {"r²SCAN": -6.3, "PBEsol": -5.7, "RPBE": -5.4}, "log10 of δD, in cm³/s": {"100 °C": {"r²SCAN": -24.7, "PBEsol": -23.5, "RPBE": -22.6, "spread": 2.1}, "300 °C": {"r²SCAN": -19.5, "PBEsol": -18.7, "RPBE": -18.1, "spread": 1.4}, "400 °C": {"r²SCAN": -18.1, "PBEsol": -17.4, "RPBE": -16.9, "spread": 1.2}}, "limiting saddle, in r²SCAN": {"moving atoms": [{"element": "Al", "off the straight line": 0.25, "neighbours": {"Al": "2 at 2.59, 1 at 3.19", "Ta": "1 at 2.77"}}], "structure": {"elements, in order": "Al24Ta8Al37Ta12", "positions": [[4.2537, 2.7119, 6.5], [1.732, 1.356, 6.5], [1.732, 4.0679, 6.5], [0.6686, 10.8478, 8.7865], [3.1903, 4.0679, 8.7865], [3.1903, 12.2037, 8.7865], [4.2537, 8.1358, 6.5], [1.732, 6.7799, 6.5], [1.732, 9.4918, 6.5], [0.6686, 5.4239, 8.7865], [3.1903, 9.4918, 8.7865], [3.1903, 6.7799, 8.7865], [9.2971, 8.1358, 6.5], [6.7754, 6.7799, 6.5], [6.7754, 9.4918, 6.5], [5.712, 5.4239, 8.7865], [8.2337, 9.4918, 8.7865], [8.2337, 6.7799, 8.7865], [9.2971, 13.5597, 6.5], [6.7754, 12.2037, 6.5], [6.7754, 4.0679, 6.5], [5.712, 10.8478, 8.7865], [8.2337, 14.9156, 8.7865], [8.2337, 12.2037, 8.7865], [4.2537, 10.8478, 6.5], [0.6686, 2.7119, 8.7865], [4.2537, 5.4239, 6.5], [0.6686, 8.1358, 8.7865], [9.2971, 5.4239, 6.5], [5.712, 8.1358, 8.7865], [9.2971, 10.8478, 6.5], [5.712, 13.5597, 8.7865], [2.0946, 2.7135, 11.0995], [4.6159, 12.2054, 11.0866], [4.6213, 4.0691, 11.0897], [3.4834, 10.8573, 13.4053], [0.9822, 4.0736, 13.3369], [1.0266, 1.3726, 13.4413], [9.9994, 8.1335, 15.9083], [2.546, 12.2496, 15.84], [2.3406, 4.1195, 15.578], [2.0994, 8.1383, 11.1011], [4.6233, 6.779, 11.0944], [4.6174, 9.4995, 11.0946], [3.5202, 5.4324, 13.3787], [1.0127, 9.498, 13.4025], [1.0174, 6.7894, 13.3864], [10.0701, 13.5593, 15.8939], [2.4869, 6.7407, 15.7122], [2.4967, 9.5801, 15.7181], [7.1305, 8.132, 11.0969], [9.674, 6.7748, 11.0997], [9.6576, 9.4909, 11.0675], [8.5588, 5.424, 13.3695], [6.0535, 9.4722, 13.3974], [6.0515, 6.7819, 13.4216], [4.9959, 8.1073, 15.9335], [7.5287, 6.7157, 15.7067], [7.5274, 9.5225, 15.6813], [7.1438, 13.5593, 11.0836], [9.6725, 12.2013, 11.0852], [9.6729, 14.9194, 11.0905], [8.5341, 10.841, 13.352], [6.0712, 4.0712, 13.3738], [6.0695, 12.1682, 13.3551], [5.3044, 2.6463, 15.6525], [7.6042, 12.1292, 15.7061], [7.6132, 4.1246, 15.6926], [3.9282, 3.69, 17.5741], [2.1053, 10.8518, 11.0816], [3.5487, 2.7164, 13.4054], [10.0151, 5.4314, 15.5738], [2.1044, 5.4247, 11.0706], [3.5372, 8.1469, 13.4084], [9.9913, 10.8469, 15.5264], [7.1414, 5.4195, 11.0805], [8.5732, 8.1294, 13.3806], [4.9445, 5.3669, 15.6182], [7.1406, 10.8486, 11.0663], [8.5969, 13.5578, 13.3767], [4.9911, 10.8211, 15.5693]]}}}}, "for reference, copper's adatom on (111), calculated alike": {"migration barrier, eV": {"r²SCAN": 0.05, "PBEsol": 0.05, "RPBE": 0.05}, "activation energy, with its formation, eV": {"r²SCAN": 0.94, "PBEsol": 0.99, "RPBE": 0.75}}, "doubts": ["Some of these results are doubtful; see the notes after them."], "notes_on_the_results": {"doubts": ["The search found other magnetic states, lower by up to 0.21 eV in r²SCAN, 0.07 eV in PBEsol and 0.11 eV in RPBE. Their energies are used, but their structures weren't relaxed again. r²SCAN tends to overstate metals' magnetism."]}, "run_times": ["r²SCAN relaxation of the crystal, and its stresses in each functional, in the DFT code (4 atoms): 84 s on 16 vCPUs (AMD EPYC).", "r²SCAN relaxation of the clean face in the DFT code (20 atoms): 21 s on 16 vCPUs (AMD EPYC).", "r²SCAN relaxation (80 atoms): 11 s on one H100.", "r²SCAN single point, with a search for lower electronic states, in the DFT code (80 atoms): 20 s on one H100.", "PBEsol single point, with a search for lower electronic states, in the DFT code (80 atoms): 14 s on one H100.", "RPBE single point, with a search for lower electronic states, in the DFT code (80 atoms): 16 s on one H100.", "r²SCAN vibrations in the DFT code (80 atoms): 50 s on one H100.", "search for forms and paths on a learned potential, 2 runs (81 atoms): 390 to 507 s each on 16 vCPUs (AMD EPYC).", "r²SCAN single points on proposed structures in the DFT code, 3 runs (81 atoms): 79 to 158 s each on 16 vCPUs (AMD EPYC, AMD EPYC 9755).", "r²SCAN relaxation, 3 runs (81 atoms): 49 to 80 s each on 16 vCPUs (AMD EPYC 9R45, Intel Xeon).", "r²SCAN climbing-image elastic band in the DFT code, 4 runs (81 atoms): 305 to 826 s each on 16 vCPUs (AMD EPYC, AMD EPYC 9755, Intel Xeon 6975P-C).", "r²SCAN single point, with a search for lower electronic states, in the DFT code, 6 runs (81 atoms): 440 to 1,243 s each on 16 vCPUs (AMD EPYC, AMD EPYC 9755, Intel Xeon, Intel Xeon 6975P-C).", "PBEsol single point, with a search for lower electronic states, in the DFT code, 6 runs (81 atoms): 133 to 496 s each on 16 vCPUs (AMD EPYC, AMD EPYC 9755, Intel Xeon, Intel Xeon Platinum 8488C).", "RPBE single point, with a search for lower electronic states, in the DFT code, 6 runs (81 atoms): 113 to 426 s each on 16 vCPUs (AMD EPYC, AMD EPYC 9755, Intel Xeon, Intel Xeon 6975P-C).", "r²SCAN vibrations, for some of the atoms, in the DFT code, 2 runs (81 atoms): 90 to 102 s each on one H100.", "r²SCAN vibrations, for some of the atoms, in the DFT code, 10 runs (81 atoms): 1,657 to 4,371 s each on 16 vCPUs (AMD EPYC, AMD EPYC 9755, AMD EPYC 9R45, Intel Xeon)."]}